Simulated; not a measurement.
{"formula": "CrO(SeO4)", "space_group": "P-1", "property": "phonon spectrum", "method": {"name": "harmonic phonons by finite displacements in r²SCAN", "program": "The DFT code for the forces and phonopy 4.13 for the dynamical matrices, with our own scripts for the force constants, their interpolation and the sums", "known_error": "In our tests of r²SCAN on magnetic insulators, mostly with a U, the highest optical frequency at Γ, without any longitudinal shift, was typically 1% from the measured one and at worst 35% (17 crystals), and the entropy, which lacks the spins' part, up to 22% too low (4). Those tests had phonopy's usual interpolation, and not this one, which hasn't been tested against measurement. It's least sure for the softest sound waves, which it can make too stiff or too soft, and so for the displacements, above all in layers, chains or molecules."}, "notes": ["The force constants are from frozen waves at 8 distinct wavevectors, on a superlattice that is at least 10 Å across. One further wave was calculated apart, and the interpolation doesn't use it.", "The LO–TO splitting is from Born charges and ε∞ found by perturbation theory with PBEsol+U, on the crystal as relaxed in PBEsol+U, with a U of 2.8 eV on Cr, so the longitudinal modes and the highest frequency are less sure than the rest.", "The optical frequencies at Γ are without the shift of the longitudinal modes.", "The sums over the modes are given whether or not the crystal survives to each temperature, and leave out anharmonicity, thermal expansion and the spins' part.", "An instability between the calculated wavevectors could be missed, as could a weak one to a uniform strain.", "The Debye temperature is that of a Debye spectrum with the same mean frequency, and can lie far from the usual one, which rests on the sound waves.", "Wavevectors q are in the reciprocal axes of the conventional cell.", "The remaining notes are on the crystal's structure and ground state.", "r²SCAN can choose the wrong magnetic order, or give one to a crystal that really has none."], "caution": "The crystal's structure or ground state is in some doubt; see the notes after the results.", "structure": {"cell": {"a": 5.242, "b": 5.265, "c": 7.008, "alpha": 109.67, "beta": 109.46, "gamma": 91.14}, "sites": [["Cr", "1a", 0, 0, 0], ["Cr", "1b", 0, 0, 0.5], ["Se", "2i", 0.3788, 0.6244, 0.2512], ["O", "2i", 0.0442, 0.9585, 0.7419], ["O", "2i", 0.2507, 0.7336, 0.0482], ["O", "2i", 0.2748, 0.7575, 0.4583], ["O", "2i", 0.2855, 0.3237, 0.6558], ["O", "2i", 0.3174, 0.2908, 0.1579]], "relaxed_in": "r²SCAN", "starting_structure": "a calculated one from the Alexandria database"}, "values": {"has_imaginary_modes": false, "highest_frequency_cm-1": 952, "optical_frequencies_at_gamma_cm-1": [75, 121, 125, 157, 162, 198, 210, 212, 236, 241, 247, 255, 287, 299, 305, 318, 319, 363, 368, 373, 383, 389, 428, 455, 467, 475, 488, 494, 516, 560, 647, 783, 806, 819, 822, 836, 878, 893, 913], "highest_longitudinal_frequency_at_gamma_cm-1": 935, "frequencies_at_zone_boundary_cm-1": {"q = (0, 1/2, 1/2)": [60, 93, 95, 124, 139, 152, 166, 170, 192, 214, 217, 226, 238, 253, 270, 290, 313, 329, 332, 350, 364, 371, 381, 394, 395, 413, 455, 465, 484, 503, 514, 523, 629, 680, 781, 806, 824, 831, 858, 870, 905, 915], "q = (1/2, 0, 1/2)": [61, 87, 100, 114, 142, 153, 157, 172, 194, 199, 221, 231, 240, 254, 274, 285, 325, 325, 335, 343, 356, 365, 390, 401, 401, 409, 450, 472, 486, 502, 513, 516, 630, 684, 785, 802, 835, 835, 852, 865, 908, 909], "q = (0, 1/2, 0)": [64, 74, 83, 114, 135, 140, 151, 160, 196, 204, 218, 235, 245, 250, 250, 265, 278, 318, 321, 322, 342, 366, 378, 393, 417, 433, 447, 471, 472, 490, 507, 528, 562, 648, 787, 810, 820, 822, 851, 897, 900, 952], "q = (1/2, 0, 0)": [64, 65, 87, 117, 130, 136, 140, 163, 194, 198, 221, 231, 246, 250, 253, 272, 283, 314, 322, 334, 344, 361, 365, 395, 423, 435, 444, 473, 474, 487, 509, 526, 564, 647, 792, 808, 819, 831, 842, 900, 906, 942], "q = (0, 0, 1/2)": [83, 89, 104, 110, 127, 134, 136, 144, 184, 191, 232, 239, 247, 248, 281, 283, 324, 332, 335, 342, 371, 384, 389, 396, 401, 422, 460, 466, 476, 482, 509, 513, 630, 686, 790, 811, 819, 830, 856, 864, 904, 907], "q = (1/2, 1/2, 1/2)": [86, 88, 134, 143, 156, 159, 167, 174, 188, 197, 218, 223, 232, 243, 281, 281, 317, 326, 326, 342, 349, 367, 394, 394, 406, 423, 462, 468, 475, 477, 522, 529, 628, 681, 795, 816, 829, 830, 856, 856, 909, 916], "q = (1/2, 1/2, 0)": [93, 115, 123, 125, 132, 140, 147, 165, 172, 201, 207, 223, 233, 243, 271, 274, 299, 308, 314, 320, 337, 360, 377, 380, 399, 430, 467, 469, 477, 489, 500, 535, 559, 647, 788, 810, 828, 837, 861, 875, 895, 946]}, "dispersion_cm-1": {"(ζ, 0, 0)": {"ζ = 0": [0, 0, 0, 75, 121, 127, 157, 162, 198, 212, 212, 239, 247, 253, 255, 287, 299, 305, 319, 338, 366, 373, 382, 383, 422, 435, 455, 475, 480, 493, 494, 516, 560, 648, 792, 808, 819, 836, 878, 891, 913, 921], "ζ = 1/4*": [49, 62, 80, 99, 116, 138, 151, 173, 187, 203, 217, 237, 239, 250, 260, 273, 289, 318, 331, 342, 349, 359, 380, 388, 421, 434, 455, 464, 480, 503, 503, 515, 564, 648, 794, 808, 822, 832, 854, 899, 911, 934], "ζ = 1/2": [64, 65, 87, 117, 130, 136, 140, 163, 194, 198, 221, 231, 246, 250, 253, 272, 283, 314, 322, 334, 344, 361, 365, 395, 423, 435, 444, 473, 474, 487, 509, 526, 564, 647, 792, 808, 819, 831, 842, 900, 906, 942]}, "(0, ζ, 0)": {"ζ = 0": [0, 0, 0, 75, 121, 125, 157, 162, 198, 212, 212, 236, 243, 250, 255, 287, 299, 305, 319, 333, 364, 373, 380, 383, 422, 436, 455, 475, 483, 489, 494, 517, 560, 647, 785, 811, 819, 836, 878, 882, 913, 933], "ζ = 1/4*": [50, 61, 77, 107, 117, 141, 149, 168, 188, 206, 220, 233, 239, 245, 257, 280, 283, 320, 320, 333, 349, 370, 384, 387, 417, 434, 457, 463, 478, 501, 505, 517, 563, 649, 787, 812, 820, 831, 857, 892, 909, 944], "ζ = 1/2": [64, 74, 83, 114, 135, 140, 151, 160, 196, 204, 218, 235, 245, 250, 250, 265, 278, 318, 321, 322, 342, 366, 378, 393, 417, 433, 447, 471, 472, 490, 507, 528, 562, 648, 787, 810, 820, 822, 851, 897, 900, 952]}, "(0, 0, ζ)": {"ζ = 0": [0, 0, 0, 75, 121, 125, 157, 163, 198, 211, 212, 238, 242, 248, 256, 287, 299, 305, 319, 326, 364, 371, 373, 383, 394, 430, 455, 468, 475, 488, 494, 516, 560, 674, 784, 807, 819, 833, 836, 878, 893, 913], "ζ = 1/4*": [55, 59, 89, 94, 120, 131, 147, 153, 186, 204, 220, 242, 246, 252, 267, 291, 296, 313, 331, 347, 358, 368, 389, 393, 402, 423, 459, 467, 475, 484, 502, 516, 595, 679, 787, 809, 817, 833, 844, 871, 900, 910], "ζ = 1/2": [83, 89, 104, 110, 127, 134, 136, 144, 184, 191, 232, 239, 247, 248, 281, 283, 324, 332, 335, 342, 371, 384, 389, 396, 401, 422, 460, 466, 476, 482, 509, 513, 630, 686, 790, 811, 819, 830, 856, 864, 904, 907]}}, "density_of_states": {"bin_width_cm-1": 50, "percent_of_modes": [0, 5, 9, 8, 9, 8, 9, 9, 5, 9, 5, 1, 1, 2, 0, 2, 8, 5, 4, 0]}, "mean_frequency_cm-1": 415, "mean_frequency_by_element_cm-1": {"Cr": 314, "Se": 338, "O": 451}, "debye_temperature_of_the_mean_frequency_K": 797, "widest_gap_cm-1": 95, "branch_groups": [{"branches": 32, "range_cm-1": [0, 535], "kinetic_energy_percent": {"O": 67, "Cr": 17, "Se": 15}}, {"branches": 1, "range_cm-1": [559, 630], "kinetic_energy_percent": {"O": 99}}, {"branches": 1, "range_cm-1": [647, 686], "kinetic_energy_percent": {"O": 63, "Cr": 37}}, {"branches": 8, "range_cm-1": [781, 952], "kinetic_energy_percent": {"O": 86, "Se": 14}}], "zero_point_energy_meV_per_atom": 77.2, "vibrational_free_energy_meV_per_atom": {"50 K": 77, "100 K": 76, "200 K": 68, "298 K": 54, "600 K": -25, "1000 K": -182}, "vibrational_entropy_J_per_K_mol_atoms": {"50 K": 1.0, "100 K": 4.0, "200 K": 11.0, "298 K": 17.4, "600 K": 31.6, "1000 K": 43.5}, "isochoric_heat_capacity_J_per_K_mol_atoms": {"50 K": 2.3, "100 K": 6.8, "200 K": 13.8, "298 K": 17.8, "600 K": 22.5, "1000 K": 24.0}, "isochoric_specific_heat_at_298_K_J_per_g_K": 0.589, "mean_on_site_force_constant_N_per_m": {"Cr": 375, "Se": 866, "O": 254}, "rms_displacement_along_one_axis_at_298_K_Å": {"Cr": 0.067, "Se": 0.066, "O": 0.099}, "rms_displacement_along_one_axis_at_0_K_Å": {"Cr": 0.038, "Se": 0.034, "O": 0.06}, "rms_displacement_by_axis_at_298_K_Å": {"Cr": {"a": 0.072, "b": 0.072, "c": 0.053}, "Se": {"a": 0.066, "b": 0.066, "c": 0.066}, "O": {"a": 0.099, "b": 0.099, "c": 0.099}}}, "ground_state": {"method": "r²SCAN", "program": "dft", "energy_above_hull_meV_per_atom": 55, "magnetic_order": "antiferromagnetic", "kind_of_order_is_decided_in_this_method": false}, "notes_on_the_results": {"notes": ["For the interpolation, each force constant, apart from the dipoles' part, which is summed by Ewald's method, is shared among its pair's periodic images, with weights that fall as the seventh power of their distance, and the shares are then adjusted to meet Born and Huang's conditions of rotational invariance and zero stress. That leaves the modes at the superlattice's own wavevectors as they were calculated.", "Calculated apart, the lowest mode is 37 cm⁻¹ at q = (3/8, 1/4, −1/4), where the interpolation gives 29.", "The zone's boundary is listed only where a wave doubles the cell. The softest mode there has 49% of its kinetic energy on O, 33% on Se and 18% on Cr. O moves furthest.", "The forces are those of its calculated antiferromagnetic order at 0 K.", "The dispersion's lines are in the reciprocal axes of the conventional cell, and run from Γ up to the wave that doubles the primitive cell. A point with * is interpolated, which is least sure for the lowest branches, and can make a real mode imaginary, or an imaginary one real. At ζ = 0 the longitudinal modes have their shift for that direction.", "The remaining notes are on the crystal's structure and ground state.", "The magnetic order is undecided, since the lowest states are too close to rank with confidence.", "Without a U, the gap in r²SCAN of a compound with moments on an open d shell can be several times too narrow."]}, "run_times": {"this_property": ["r²SCAN single point, 208 runs (spin-polarised): from 66 s (28 atoms, 192 k-points) to 4.1 min (56 atoms, 96 k-points) on 16 vCPUs, summing to 8.2 h.", "r²SCAN single point, 21 runs (224 atoms, 24 k-points, spin-polarised): 9.1 to 13 min each on 32 vCPUs (AMD EPYC), summing to 3.7 h.", "PBEsol+U single point, 9 runs (28 atoms, spin-polarised): from 13 s (36 k-points) to 31 s (192 k-points) on 16 vCPUs (AMD EPYC), summing to 2.4 min.", "PBEsol+U search for the lowest filling of the orbitals (28 atoms, 8 k-points, spin-polarised, light settings): 21 s on 4 vCPUs (AMD EPYC).", "PBEsol+U relaxation, 2 runs (28 atoms, spin-polarised): 49 s (120 k-points, 6 steps) and 57 s (60 k-points, 9 steps) on 16 vCPUs (AMD EPYC).", "PBEsol+U single point with band energies, 3 runs (28 atoms, 120 k-points, spin-polarised): from 25 s (bands at 31 k-points) to 46 s (bands at 198 k-points) on 16 vCPUs (AMD EPYC), summing to 1.7 min.", "PBEsol+U DFPT permittivity and Born charges with their ground state (28 atoms, 120 k-points, 390-point k-mesh for the density and further k-points of its own for the field's response, spin-polarised): 13 min on 32 vCPUs (Intel Xeon).", "phonopy, phonon spectrum and thermal properties from given force constants (14 atoms): 9 s on 4 vCPUs (AMD EPYC).", "phonopy, phonon spectrum and thermal properties from given force constants (14 atoms): 2.0 min on 1 vCPU (Intel Xeon).", "phonopy, phonon density of states from given force constants (14 atoms): 49 s on 1 vCPU (Intel Xeon).", "phonopy, phonon dispersion from given force constants (14 atoms): 1 s on 1 vCPU (Intel Xeon).", "Together these used 258 vCPU-hours."]}}